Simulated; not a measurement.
{"formula": "WN", "space_group": "P-6m2", "property": "dilute substitutional solute", "of": {"solute": "V", "on_the_site_of": "W"}, "method": {"name": "r²SCAN supercell, relaxed in a fixed cell and corrected for its strain", "program": "dft", "known_error": "In pure non-magnetic metals, plain r²SCAN missed 22 measured heats of solution by 0.13 eV on average and up to 0.5, 32 changes of volume by 0.6 Å³ and up to 3.8, with transition metals' the worst, and 18 bindings with a vacancy by 0.07 eV and up to 0.2, and all three heats at saturation were 0.3 to 0.7 eV too high; no compound was checked."}, "notes": ["One atom of V took the place of one of W in a supercell of 64 atoms that repeats every 9.5 Å, and the atoms were relaxed in the fixed cell.", "No site between the atoms was calculated. Each relaxation kept its starting symmetry, so a lower form with less would have been missed. Zero-point motion and the entropy of vibrations are left out.", "The values leave out spin–orbit coupling.", "The remaining notes are on the crystal's structure and ground state.", "A real form can lie above another if it is made at high pressure or temperature. DFT can also misrank two forms, as r²SCAN puts rutile above anatase, and hcp Co above bcc."], "values": {"replaces": "W", "heat_of_solution_from_its_element_eV": -2.89, "chemical_potential_of_the_replaced_atom_for_that_heat_from_its_element_eV": 0.0, "heat_of_solution_at_saturation_eV": -1.12, "change_of_volume_Å3_per_solute_atom": -3.1}, "structure": {"cell": {"a": 2.852, "c": 2.891}, "sites": [["W", "1a", 0, 0, 0], ["N", "1d", "1/3", "2/3", 0.5]], "relaxed_in": "r²SCAN", "starting_structure": "a calculated one from the Materials Project"}, "ground_state": {"method": "r²SCAN", "program": "dft", "energy_above_hull_meV_per_atom": 326, "magnetic_order": "none"}, "notes_on_the_results": {"notes": ["Its heat of solution on W is −2.89 eV, counted from bcc V (space group Im-3m), so dissolving it gives off heat. By these energies the host can't form from its gas at 1000 K and 1 bar, so that is in the growth that needs the least of it, with a chemical potential, counted from the element at 0 K, of 0.00 eV for W, in equilibrium with elemental W. At saturation the heat on W is −1.12 eV, with chemical potentials, counted from the elements at 0 K, of −1.77 eV for V and 0.00 eV for W, in equilibrium with elemental W and solid VN from the Materials Project. With little or no cost even then, it may dissolve far beyond the dilute limit, or form a compound that isn't listed. The other elements' sites weren't calculated, and may be cheaper. The host lies 313 meV per atom above its competing phases, which set the chemical potentials. Its own atoms' are on average that much higher, and one element's may be several times that, which would shift the heats.", "Relaxing moves the nearest atoms: 6 N by 0.03 Å inwards on average. By the cell's stress and the host's bulk modulus, each atom of V would shrink the crystal by 3.1 Å³, or 31% of a mean atom's volume. For the fixed cell's strain, 0.01 eV has been taken off its energy there. The V has next to no moment.", "The remaining notes are on the crystal's structure and ground state.", "The crystal lies 326 meV per atom above another structure of this formula, one from OQMD in space group Pm-3m."]}, "run_times": {"this_property": ["Choice of a supercell: 3 s on 16 vCPUs (AMD EPYC).", "r²SCAN single point, 3 runs (2 atoms, 6,912 k-points): 20 to 26 s each on 4 vCPUs (AMD EPYC), summing to 67 s.", "r²SCAN single point, 2 runs (64 atoms): 75 s (3×3×3 k-mesh, spin-polarised) and 2.2 min (6×6×6 k-mesh) on 16 vCPUs (AMD EPYC).", "r²SCAN relaxation in a fixed cell, 2 runs (64 atoms, 3×3×3 k-mesh, 5 steps): 36 to 51 s each on 16 vCPUs (AMD EPYC).", "Together these used 84 vCPU-minutes.", "Its runs, timed or not, include those on the perfect crystal, but not any shared ones behind its elements' energies and its competing phases."]}}